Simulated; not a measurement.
{"material": "amorphous SiO₂/largely crystalline HfO₂ with an oxide layer of 75% Ga and 25% W", "family": "dipole layers between amorphous silica and largely crystalline hafnia", "design": {"dopant": "W", "codopant": "Ga", "share": 75}, "added_cations_1e14_per_cm2": {"Ga": 5.44, "W": 1.81}, "method": "Learned potentials made this structure. NEP89 quenched the two films, and PET-MAD relaxed them, and then, with every mass set to 25 u, melted the middle of the stack at 5000 K, held it at 3200 K for 4.5 ps, cooled it to 1400 K in 9 ps and then to 100 K, and relaxed it. r²SCAN at 500 eV (PAW, Γ point, dipole correction) then relaxed it for up to 12 steps, towards 0.12 eV/Å. Atoms tagged 0 stayed where the potentials put them, and those tagged 2 moved as one body. The undoped stacks' and crystalline oxides' values were calculated beforehand in the DFT code, with the same PAW files. A threshold shift is the vacuum step of a blank, which is the same stack with a layer of HfO₂, less this stack's.", "check_against_measurements": "This method missed its check: for six elements, differences between mean shifts were 0.32 V off, where 0.25 was allowed and predicting no change gives 0.44. That supports a large change's direction, and not its size. The other quantities are unchecked. No measured shift was compared for Ga. No measured shift was compared for W.", "limits": "There is no silicon channel, gate metal or fixed charge, and the layer was put at the interface by hand. The potentials have no explicit long-range electrostatics. PET-MAD's energies favour large dipoles more than r²SCAN's do, so it probably exaggerates differences between layers. The slab's free faces can set its gap. The melt's height is fixed by an assumed volume for each oxide, which the added thickness mostly repeats.", "note": "This is one small glass. Its step scatters from glass to glass by 0.6 to 1.2 V, depending on the layer, so only the mean of many is a prediction. A state's shares are as the DFT code divides it among the atoms, and another division would give other shares.", "zero_of_the_shifts": "The blank only adds HfO₂ to HfO₂, which should shift nothing, yet its vacuum step lies 0.26 ± 0.05 V from that of the stack with no layer, for an unknown cause. So the zero of these shifts is unsure by about that much, and those from the blank were mostly more negative than the measured ones.", "threshold_shift_of_all_cells_V": {"mean": 0.185, "standard_error": 0.071, "cells": 127, "mean_from_the_stack_with_no_layer": 0.453}, "r2SCAN": {"vacuum_step_hafnia_less_silica_eV": -1.437, "slab_gap_eV": 3.65, "highest_filled_state_shares": {"Si": 0.0, "O": 0.96, "Hf": 0.04, "Ga": 0.0, "W": 0.0}, "lowest_empty_state_shares": {"Si": 0.0, "O": 0.4, "Hf": 0.1, "Ga": 0.02, "W": 0.47}, "threshold_shift_V": -0.071, "largest_force_left_eV_per_angstrom": 0.052, "dopants": {"Ga": {"effective_coordination_number": 4.17, "oxygen_bond_angstrom": 1.876, "share_of_its_oxygens_on_Si": 0.45, "share_of_its_oxygens_on_Hf": 0.4}, "W": {"effective_coordination_number": 3.97, "oxygen_bond_angstrom": 1.786, "share_of_its_oxygens_on_Si": 0.0, "share_of_its_oxygens_on_Hf": 0.75}}, "Si_O_Si_bridges": 43, "oxygens_on_one_Si": 10, "O_O_bonds": 0}, "structure_from_the_learned_potentials": {"cell_angstrom": [10.5, 10.5, 29.0], "elements": "Si O O O O O O Si O Si O O Si O Si Si O O O O O O O Si O Si Si Si O Si O O Si O Si O O O Si Si O O O O O O Si Si O O O O O O Si Si O O O O O Si Si O O O O Si O Si O Si O Hf Hf O Hf Hf Hf O O Hf Hf O O Hf Hf O Hf O O O O O O O Hf O Hf Hf O O O Hf O O O O O O Hf O O Hf O O O Hf O O O Hf O O O Hf O Hf O O O O O O O Hf Hf O Hf Hf O O O O O O O O Ga Ga Ga O O O Ga W Ga O Ga O O O O W O O O", "tags": "00010101010100010110011010101001110000010110100111100011001011001011111012222121222122121121212221111221221122111111122222211221112121211221211111111111111111111111111", "positions_angstrom": [[4.192, 7.309, 6.242], [10.113, 2.678, 6.918], [5.676, 0.878, 5.12], [4.243, 4.462, 12.206], [7.445, 2.252, 6.625], [2.437, 10.32, 11.307], [2.158, 2.069, 6.396], [4.977, 8.13, 11.939], [2.629, 6.923, 6.014], [0.661, 2.483, 12.29], [1.363, 6.406, 8.342], [2.406, 5.212, 10.499], [7.486, 5.762, 8.576], [6.693, 7.176, 8.463], [5.198, 10.013, 5.939], [8.739, 0.26, 9.757], [8.448, 8.192, 6.375], [7.712, 5.311, 10.112], [10.332, 5.212, 10.313], [10.499, 6.681, 5.975], [5.989, 3.708, 5.252], [3.925, 3.275, 9.904], [1.144, 7.428, 10.719], [3.377, 1.341, 7.192], [0.348, 9.062, 12.511], [1.363, 6.176, 6.714], [0.813, 10.353, 11.663], [5.959, 2.256, 6.002], [4.976, 0.915, 11.03], [1.162, 3.162, 7.078], [6.44, 9.789, 6.96], [8.74, 5.079, 12.587], [1.188, 6.032, 9.896], [10.258, 0.041, 10.402], [8.837, 1.728, 7.222], [5.156, 6.067, 5.882], [8.263, 9.516, 8.778], [6.666, 4.734, 7.622], [5.213, 7.354, 9.08], [9.567, 5.788, 13.952], [4.788, 8.552, 5.336], [6.82, 2.836, 11.614], [4.852, 5.851, 9.758], [4.737, 2.256, 7.102], [7.622, 0.374, 10.906], [1.644, 3.34, 8.633], [6.424, 5.077, 6.028], [6.479, 1.264, 11.645], [6.502, 0.856, 13.219], [1.472, 3.407, 13.344], [9.641, 2.804, 12.009], [8.926, 6.031, 7.893], [8.643, 1.626, 8.83], [3.774, 10.405, 6.608], [3.817, 0.329, 12.016], [8.963, 5.692, 11.045], [4.245, 7.67, 7.839], [7.83, 5.786, 5.527], [5.115, 8.397, 10.319], [1.404, 4.589, 6.391], [0.315, 6.555, 13.198], [0.125, 7.598, 11.96], [8.938, 6.659, 6.382], [8.978, 0.225, 6.61], [0.709, 0.959, 12.816], [2.813, 1.052, 8.689], [9.135, 7.281, 11.35], [2.551, 2.438, 9.605], [1.689, 2.366, 10.975], [3.95, 4.773, 10.583], [3.812, 7.034, 12.158], [8.029, 9.513, 7.168], [4.3, 9.147, 20.214], [9.571, 1.46, 23.454], [4.323, 9.293, 22.353], [0.824, 7.854, 23.877], [6.072, 1.458, 23.454], [1.856, 1.487, 20.052], [9.571, 6.709, 23.452], [3.331, 4.727, 17.21], [2.573, 8.177, 22.06], [7.821, 9.296, 22.356], [2.572, 6.706, 23.45], [2.177, 6.69, 19.409], [0.819, 5.414, 23.819], [0.822, 4.043, 22.351], [9.718, 3.654, 18.898], [7.817, 5.416, 23.826], [2.55, 8.585, 19.442], [2.886, 2.614, 18.903], [7.823, 2.608, 23.88], [0.899, 9.506, 20.251], [6.072, 2.929, 22.064], [8.458, 6.761, 14.506], [7.823, 7.857, 23.88], [4.321, 7.854, 23.878], [7.82, 4.046, 22.354], [3.195, 8.253, 17.541], [9.588, 10.177, 19.578], [5.922, 10.145, 19.574], [3.856, 10.396, 15.986], [2.572, 2.926, 22.059], [4.32, 2.605, 23.878], [2.487, 4.751, 19.183], [7.817, 0.167, 23.828], [9.56, 0.207, 21.869], [10.461, 1.544, 19.385], [8.338, 7.79, 16.726], [0.824, 2.605, 23.878], [2.567, 0.202, 21.868], [1.477, 4.344, 15.933], [6.142, 4.504, 17.69], [9.574, 1.198, 15.026], [4.997, 4.386, 16.118], [3.733, 1.415, 13.275], [10.251, 4.754, 14.984], [9.418, 8.088, 19.266], [0.822, 9.293, 22.352], [9.571, 8.181, 22.065], [6.067, 0.206, 21.868], [0.819, 0.164, 23.821], [4.322, 4.044, 22.351], [2.568, 5.452, 21.867], [6.722, 6.733, 19.388], [1.727, 2.272, 16.316], [6.072, 6.706, 23.453], [6.066, 5.455, 21.866], [6.218, 4.822, 19.63], [1.437, 6.661, 16.111], [7.797, 9.967, 20.301], [4.322, 0.163, 23.824], [0.823, 4.448, 17.828], [6.073, 8.179, 22.065], [4.334, 4.407, 20.147], [9.56, 5.456, 21.867], [3.627, 1.391, 17.288], [0.212, 0.853, 16.449], [9.572, 2.93, 22.065], [2.572, 1.457, 23.451], [5.468, 0.356, 14.816], [4.322, 5.412, 23.823], [9.295, 10.287, 17.57], [7.916, 3.852, 20.093], [2.374, 0.162, 18.578], [8.934, 5.539, 18.281], [6.99, 0.828, 16.13], [9.254, 2.606, 17.277], [0.924, 3.755, 20.225], [4.04, 6.06, 13.655], [8.199, 2.219, 15.754], [8.073, 3.255, 12.853], [4.511, 9.526, 12.738], [6.719, 9.024, 18.171], [4.779, 2.407, 15.844], [7.597, 9.606, 16.638], [8.215, 7.161, 18.381], [6.778, 7.374, 14.351], [6.336, 7.622, 12.606], [3.285, 3.219, 13.235], [1.138, 9.572, 15.869], [3.303, 4.574, 14.643], [3.401, 7.725, 14.661], [5.173, 1.078, 18.55], [2.321, 8.179, 15.98], [5.537, 5.958, 14.823], [7.525, 3.41, 14.597], [6.48, 9.037, 15.165]]}, "structure_after_r2SCAN": {"cell_angstrom": [10.5, 10.5, 29.0], "elements": "Si O O O O O O Si O Si O O Si O Si Si O O O O O O O Si O Si Si Si O Si O O Si O Si O O O Si Si O O O O O O Si Si O O O O O O Si Si O O O O O Si Si O O O O Si O Si O Si O Hf Hf O Hf Hf Hf O O Hf Hf O O Hf Hf O Hf O O O O O O O Hf O Hf Hf O O O Hf O O O O O O Hf O O Hf O O O Hf O O O Hf O O O Hf O Hf O O O O O O O Hf Hf O Hf Hf O O O O O O O O Ga Ga Ga O O O Ga W Ga O Ga O O O O W O O O", "tags": "00010101010100010110011010101001110000010110100111100011001011001011111012222121222122121121212221111221221122111111122222211221112121211221211111111111111111111111111", "positions_angstrom": [[4.192, 7.309, 6.242], [10.113, 2.678, 6.918], [5.676, 0.878, 5.12], [4.254, 4.442, 12.139], [7.445, 2.252, 6.625], [2.406, 10.274, 11.253], [2.158, 2.069, 6.396], [4.949, 8.124, 11.88], [2.629, 6.923, 6.014], [0.642, 2.454, 12.258], [1.363, 6.406, 8.342], [2.412, 5.196, 10.48], [7.486, 5.762, 8.576], [6.693, 7.176, 8.463], [5.198, 10.013, 5.939], [8.727, 0.26, 9.747], [8.448, 8.192, 6.375], [7.706, 5.286, 10.098], [10.34, 5.195, 10.285], [10.499, 6.681, 5.975], [5.989, 3.708, 5.252], [3.941, 3.278, 9.841], [1.146, 7.422, 10.699], [3.377, 1.341, 7.192], [0.326, 9.036, 12.498], [1.363, 6.176, 6.714], [0.794, 10.316, 11.637], [5.959, 2.256, 6.002], [4.941, 0.891, 10.941], [1.162, 3.162, 7.078], [6.44, 9.789, 6.96], [8.745, 5.032, 12.523], [1.195, 6.023, 9.885], [10.241, 0.03, 10.389], [8.837, 1.728, 7.222], [5.156, 6.067, 5.882], [8.263, 9.516, 8.778], [6.666, 4.734, 7.622], [5.213, 7.354, 9.08], [9.559, 5.753, 13.87], [4.788, 8.552, 5.336], [6.786, 2.836, 11.503], [4.865, 5.851, 9.734], [4.737, 2.256, 7.102], [7.596, 0.362, 10.878], [1.644, 3.34, 8.633], [6.424, 5.077, 6.028], [6.436, 1.268, 11.559], [6.451, 0.883, 13.133], [1.432, 3.38, 13.335], [9.623, 2.75, 11.944], [8.926, 6.031, 7.893], [8.643, 1.626, 8.83], [3.774, 10.405, 6.608], [3.787, 0.308, 11.932], [8.968, 5.675, 11.004], [4.245, 7.67, 7.839], [7.83, 5.786, 5.527], [5.088, 8.432, 10.276], [1.404, 4.589, 6.391], [0.328, 6.495, 13.127], [0.116, 7.575, 11.928], [8.938, 6.659, 6.382], [8.978, 0.225, 6.61], [0.72, 0.933, 12.781], [2.813, 1.052, 8.689], [9.133, 7.263, 11.306], [2.562, 2.441, 9.588], [1.737, 2.378, 10.986], [3.958, 4.767, 10.53], [3.787, 7.024, 12.068], [8.029, 9.513, 7.168], [4.28, 9.015, 20.003], [9.537, 1.31, 23.232], [4.289, 9.143, 22.131], [0.791, 7.704, 23.656], [6.038, 1.308, 23.233], [1.794, 1.364, 19.853], [9.537, 6.559, 23.231], [3.33, 4.59, 17.054], [2.539, 8.027, 21.839], [7.787, 9.146, 22.134], [2.539, 6.556, 23.228], [2.155, 6.582, 19.192], [0.785, 5.264, 23.598], [0.788, 3.893, 22.13], [9.692, 3.551, 18.711], [7.783, 5.266, 23.605], [2.524, 8.473, 19.25], [2.84, 2.489, 18.738], [7.789, 2.458, 23.658], [0.849, 9.368, 20.034], [6.039, 2.779, 21.843], [8.474, 6.791, 14.332], [7.79, 7.707, 23.659], [4.288, 7.704, 23.657], [7.787, 3.896, 22.133], [3.182, 8.179, 17.367], [9.549, 10.055, 19.361], [5.88, 10.042, 19.368], [3.771, 10.306, 15.806], [2.538, 2.776, 21.838], [4.286, 2.455, 23.657], [2.465, 4.638, 18.992], [7.783, 0.017, 23.607], [9.526, 0.057, 21.648], [10.412, 1.426, 19.164], [8.265, 7.685, 16.544], [0.791, 2.455, 23.656], [2.534, 0.052, 21.646], [1.457, 4.266, 15.757], [6.146, 4.368, 17.496], [9.491, 1.158, 14.829], [5.004, 4.283, 15.939], [3.677, 1.402, 13.165], [10.181, 4.704, 14.91], [9.332, 7.972, 19.083], [0.789, 9.143, 22.13], [9.537, 8.031, 21.843], [6.034, 0.056, 21.647], [0.785, 0.014, 23.6], [4.288, 3.894, 22.13], [2.535, 5.302, 21.646], [6.642, 6.606, 19.176], [1.681, 2.175, 16.143], [6.038, 6.556, 23.232], [6.032, 5.305, 21.645], [6.193, 4.684, 19.432], [1.465, 6.58, 15.932], [7.762, 9.872, 20.082], [4.289, 0.013, 23.602], [0.801, 4.35, 17.648], [6.039, 8.029, 21.844], [4.311, 4.262, 19.94], [9.526, 5.306, 21.646], [3.544, 1.307, 17.102], [0.145, 0.774, 16.228], [9.538, 2.78, 21.843], [2.538, 1.307, 23.23], [5.411, 0.288, 14.688], [4.288, 5.262, 23.601], [9.247, 10.184, 17.353], [7.88, 3.701, 19.9], [2.308, 0.051, 18.375], [8.883, 5.421, 18.099], [6.939, 0.76, 16.01], [9.224, 2.507, 17.099], [0.888, 3.626, 20.025], [4.062, 6.026, 13.541], [8.122, 2.154, 15.616], [8.038, 3.222, 12.758], [4.494, 9.524, 12.681], [6.662, 8.906, 17.978], [4.736, 2.308, 15.679], [7.566, 9.531, 16.476], [8.143, 7.04, 18.183], [6.766, 7.325, 14.243], [6.312, 7.594, 12.507], [3.253, 3.199, 13.127], [1.081, 9.484, 15.686], [3.292, 4.55, 14.519], [3.437, 7.692, 14.525], [5.108, 0.964, 18.355], [2.31, 8.126, 15.807], [5.554, 5.9, 14.702], [7.438, 3.378, 14.488], [6.444, 8.987, 15.02]]}, "run_times": ["melt and quench of 2 cells with the learned potential PET-MAD, 64 runs (167 atoms): 2,090 to 6,713 s each on 4 vCPUs (AMD EPYC, Intel Xeon).", "r²SCAN relaxation, 127 runs (167 atoms): 114 to 1,337 s each on 16 vCPUs (AMD EPYC, Intel Xeon).", "HSE06 single point, 4 runs (167 atoms): 432 to 1,443 s each on 16 vCPUs (AMD EPYC, Intel Xeon)."]}